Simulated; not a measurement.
{"series": "interstitial Ga in a stack of amorphous HfO₂ on amorphous In₃GaZn₂O₈, by its depth at interface 2, amorphous In₃GaZn₂O₈ over amorphous HfO₂", "what_changes": "its depth, and with it the local bonds and strain, and the potential of any built-in field, which in a glass is an accident of this small cell", "about": "These values are gathered from the members' own records, and the series may have further members that aren't given here. A pair of members is compared in the methods that have both. The methods disagree on it if two put it in opposite orders, each by more than any stated margin, and it's otherwise too close to tell if one is within that margin. Signs are counted likewise. A percentage is null where the mean size is within the margin. Agreement between methods doesn't show that they're right.", "quantities": [{"quantity": "the formation energy of charge +1, in eV, with atoms exchanged with their elements and the Fermi level at the valence edge of amorphous In₃GaZn₂O₈", "methods_and_checks": ["Plane-wave PAW DFT, with waves that fade out about a cutoff of 510 eV and end at 561, the one k-point (¼, ¼, ¼) and 0.01 eV of Gaussian smearing. The meta-GGA r²SCAN and the screened hybrid HSE06 each relaxed all the atoms, at a fixed lattice. Each cell is a periodic stack of 200 to 350 atoms or so, and a charge's images are corrected for in a model of layered dielectrics. Each charge has the lowest form that a search found near that site with the charge kept at the defect. Where a level lies outside the stack's gap, one of its charges is only metastable, and may lie several eV over a form that gives its carrier to the bands. A layer's band edges are calculated apart, in the same functional on a k-mesh, and lined up by the potential at its inner atoms. They are the bulk material's, and lack a thin layer's confinement, though a monolayer's are those of the lone sheet. A crystal's have r²SCAN's shift from spin–orbit coupling, which nothing else has, and a glass's lie in the tails of its bands. Against 10 measured levels of dangling bonds at Si and SiC under SiO₂, HSE06 was 0.58 eV off on average (28% of the gap). That failed our check, as it did no better between like cases than predicting no change. On Si its +1/0 levels were on average 0.31 eV too low (28%), and its 0/−1 levels 0.13 eV too high (12%). On SiC those of a C adatom over a second-layer C, which may not be the measured centre, were 2.01 eV too high (62%). Against 46 measured levels of main-group defects in bulk crystals, placed in the middle of such stacks' channels, HSE06 gave a value for 43, and was 0.13 eV off on average (7% of the gap). That missed our marks, but beat predicting no change between like cases. Against 24 measured levels of transition metals placed likewise, HSE06 was 0.18 eV off on average (13% of the gap). That passed our check. Against 9 measured levels in insulators, which are less surely assigned, HSE06 gave a value for 7, and was 0.54 eV off on average (8% of the insulator's calculated gap), mostly too low. That missed our marks, but beat predicting no change between like cases. Against 36 measured valence offsets at insulators, HSE06 was 0.73 eV off on average (36% of their size), mostly too low. That missed our marks, but beat predicting no change between like cases. HSE06's isotropic hyperfine couplings were a median of 22% from 9 measured ones. That missed our marks, but beat predicting no change between like cases."], "members": [{"member": "3.5 Å into the amorphous HfO₂ from interface 1, amorphous In₃GaZn₂O₈ under amorphous HfO₂ (started beside O254)", "note": "Its own record counts from the other face of amorphous In₃GaZn₂O₈, whose edge differs by +0.57 eV in HSE06. In a cell of twice the area, charge +3, +2 and +1 relaxed to other bonds, which is part of its change there.", "HSE06": -2.09, "HISS": -2.63, "r²SCAN": -1.4}, {"member": "0.0 Å into the amorphous In₃GaZn₂O₈ from interface 2, amorphous In₃GaZn₂O₈ over amorphous HfO₂ (started beside O62)", "note": "In HSE06 these atoms have left their sites in the clean stack, by up to 1.6 Å: in charge +3, In38. The energies and levels of such a charge include that rearrangement. In HSE06's charge +3, +2 and +1 the stack has rebonded well beyond the defect, and an atom over 5 Å away has moved by over 1 Å. Its energy and levels include that rearrangement. A cell of twice the area moves HSE06's energy of charge +3 by +0.39 eV and +1 by +0.18 eV, so the values aren't converged to better than that. In HSE06's charge +2 the atoms that have moved or rebonded reach nearly or right across the cell, so that form may need its own periodic images. A cell of twice the area gave no check of it.", "HSE06": -1.06, "HISS": -1.51, "r²SCAN": -0.38}], "agreement": {"margin": 0.05, "all methods": {"on_each_member's_sign": {"agree": 2, "disagree": 0}, "on_each_pair's_order": {"agree": 1, "disagree": 0}}, "HISS against HSE06": {"on_each_member's_sign": {"agree": 2, "disagree": 0}, "on_each_pair's_order": {"agree": 1, "disagree": 0}, "mean_difference": -0.495, "mean_absolute_difference_as_percent_of_the_mean_size": 31.4, "mean_absolute_difference_in_changes_between_members_as_percent_of_their_mean_size": 8.7}, "r²SCAN against HSE06": {"on_each_member's_sign": {"agree": 2, "disagree": 0}, "on_each_pair's_order": {"agree": 1, "disagree": 0}, "mean_difference": 0.685, "mean_absolute_difference_as_percent_of_the_mean_size": 43.5, "mean_absolute_difference_in_changes_between_members_as_percent_of_their_mean_size": 1.0}}}, {"quantity": "the level +2/+1, in eV over the valence edge of amorphous In₃GaZn₂O₈", "methods_and_checks": ["Plane-wave PAW DFT, with waves that fade out about a cutoff of 510 eV and end at 561, the one k-point (¼, ¼, ¼) and 0.01 eV of Gaussian smearing. The meta-GGA r²SCAN and the screened hybrid HSE06 each relaxed all the atoms, at a fixed lattice. Each cell is a periodic stack of 200 to 350 atoms or so, and a charge's images are corrected for in a model of layered dielectrics. Each charge has the lowest form that a search found near that site with the charge kept at the defect. Where a level lies outside the stack's gap, one of its charges is only metastable, and may lie several eV over a form that gives its carrier to the bands. A layer's band edges are calculated apart, in the same functional on a k-mesh, and lined up by the potential at its inner atoms. They are the bulk material's, and lack a thin layer's confinement, though a monolayer's are those of the lone sheet. A crystal's have r²SCAN's shift from spin–orbit coupling, which nothing else has, and a glass's lie in the tails of its bands. Against 10 measured levels of dangling bonds at Si and SiC under SiO₂, HSE06 was 0.58 eV off on average (28% of the gap). That failed our check, as it did no better between like cases than predicting no change. On Si its +1/0 levels were on average 0.31 eV too low (28%), and its 0/−1 levels 0.13 eV too high (12%). On SiC those of a C adatom over a second-layer C, which may not be the measured centre, were 2.01 eV too high (62%). Against 46 measured levels of main-group defects in bulk crystals, placed in the middle of such stacks' channels, HSE06 gave a value for 43, and was 0.13 eV off on average (7% of the gap). That missed our marks, but beat predicting no change between like cases. Against 24 measured levels of transition metals placed likewise, HSE06 was 0.18 eV off on average (13% of the gap). That passed our check. Against 9 measured levels in insulators, which are less surely assigned, HSE06 gave a value for 7, and was 0.54 eV off on average (8% of the insulator's calculated gap), mostly too low. That missed our marks, but beat predicting no change between like cases. Against 36 measured valence offsets at insulators, HSE06 was 0.73 eV off on average (36% of their size), mostly too low. That missed our marks, but beat predicting no change between like cases. HSE06's isotropic hyperfine couplings were a median of 22% from 9 measured ones. That missed our marks, but beat predicting no change between like cases."], "members": [{"member": "in charge +2, 3.8 Å into the amorphous HfO₂ from interface 1, amorphous In₃GaZn₂O₈ under amorphous HfO₂; in charge +1, 3.5 Å into the amorphous HfO₂ from interface 1, amorphous In₃GaZn₂O₈ under amorphous HfO₂ (started beside O254)", "note": "In HSE06 these two charges are never the lowest together. Its own record counts from the other face of amorphous In₃GaZn₂O₈, whose edge differs by +0.57 eV in HSE06. In a cell of twice the area, charge +3, +2 and +1 relaxed to other bonds, which is part of its change there.", "HSE06": 2.84, "HISS": 3.44, "TASK": 2.29, "r²SCAN": 2.0}, {"member": "in charge +2, 0.1 Å into the amorphous In₃GaZn₂O₈ from interface 2, amorphous In₃GaZn₂O₈ over amorphous HfO₂; in charge +1, 0.0 Å into the amorphous In₃GaZn₂O₈ from interface 2, amorphous In₃GaZn₂O₈ over amorphous HfO₂ (started beside O62)", "note": "In HSE06 these two charges are never the lowest together. In HSE06 these atoms have left their sites in the clean stack, by up to 1.6 Å: in charge +3, In38. The energies and levels of such a charge include that rearrangement. In HSE06's charge +3, +2 and +1 the stack has rebonded well beyond the defect, and an atom over 5 Å away has moved by over 1 Å. Its energy and levels include that rearrangement. A cell of twice the area moves HSE06's energy of charge +3 by +0.39 eV and +1 by +0.18 eV, so the values aren't converged to better than that. In HSE06's charge +2 the atoms that have moved or rebonded reach nearly or right across the cell, so that form may need its own periodic images. A cell of twice the area gave no check of it.", "HSE06": 2.17, "HISS": 2.73, "TASK": 1.63, "r²SCAN": 1.4}], "agreement": {"margin": 0.05, "HISS against HSE06": {"on_each_member's_sign": {"agree": 2, "disagree": 0}, "on_each_pair's_order": {"agree": 1, "disagree": 0}, "mean_difference": 0.58, "mean_absolute_difference_as_percent_of_the_mean_size": 23.2, "mean_absolute_difference_in_changes_between_members_as_percent_of_their_mean_size": 6.0}, "TASK against HSE06": {"on_each_member's_sign": {"agree": 2, "disagree": 0}, "on_each_pair's_order": {"agree": 1, "disagree": 0}, "mean_difference": -0.545, "mean_absolute_difference_as_percent_of_the_mean_size": 21.8, "mean_absolute_difference_in_changes_between_members_as_percent_of_their_mean_size": 1.5}, "r²SCAN against HSE06": {"on_each_member's_sign": {"agree": 2, "disagree": 0}, "on_each_pair's_order": {"agree": 1, "disagree": 0}, "mean_difference": -0.805, "mean_absolute_difference_as_percent_of_the_mean_size": 32.1, "mean_absolute_difference_in_changes_between_members_as_percent_of_their_mean_size": 10.4}}}, {"quantity": "the formation energy of charge +2, in eV, with atoms exchanged with their elements and the Fermi level at the valence edge of amorphous In₃GaZn₂O₈", "methods_and_checks": ["Plane-wave PAW DFT, with waves that fade out about a cutoff of 510 eV and end at 561, the one k-point (¼, ¼, ¼) and 0.01 eV of Gaussian smearing. The meta-GGA r²SCAN and the screened hybrid HSE06 each relaxed all the atoms, at a fixed lattice. Each cell is a periodic stack of 200 to 350 atoms or so, and a charge's images are corrected for in a model of layered dielectrics. Each charge has the lowest form that a search found near that site with the charge kept at the defect. Where a level lies outside the stack's gap, one of its charges is only metastable, and may lie several eV over a form that gives its carrier to the bands. A layer's band edges are calculated apart, in the same functional on a k-mesh, and lined up by the potential at its inner atoms. They are the bulk material's, and lack a thin layer's confinement, though a monolayer's are those of the lone sheet. A crystal's have r²SCAN's shift from spin–orbit coupling, which nothing else has, and a glass's lie in the tails of its bands. Against 10 measured levels of dangling bonds at Si and SiC under SiO₂, HSE06 was 0.58 eV off on average (28% of the gap). That failed our check, as it did no better between like cases than predicting no change. On Si its +1/0 levels were on average 0.31 eV too low (28%), and its 0/−1 levels 0.13 eV too high (12%). On SiC those of a C adatom over a second-layer C, which may not be the measured centre, were 2.01 eV too high (62%). Against 46 measured levels of main-group defects in bulk crystals, placed in the middle of such stacks' channels, HSE06 gave a value for 43, and was 0.13 eV off on average (7% of the gap). That missed our marks, but beat predicting no change between like cases. Against 24 measured levels of transition metals placed likewise, HSE06 was 0.18 eV off on average (13% of the gap). That passed our check. Against 9 measured levels in insulators, which are less surely assigned, HSE06 gave a value for 7, and was 0.54 eV off on average (8% of the insulator's calculated gap), mostly too low. That missed our marks, but beat predicting no change between like cases. Against 36 measured valence offsets at insulators, HSE06 was 0.73 eV off on average (36% of their size), mostly too low. That missed our marks, but beat predicting no change between like cases. HSE06's isotropic hyperfine couplings were a median of 22% from 9 measured ones. That missed our marks, but beat predicting no change between like cases."], "members": [{"member": "3.8 Å into the amorphous HfO₂ from interface 1, amorphous In₃GaZn₂O₈ under amorphous HfO₂ (started beside O254)", "note": "Its own record counts from the other face of amorphous In₃GaZn₂O₈, whose edge differs by +0.57 eV in HSE06. In a cell of twice the area, charge +3, +2 and +1 relaxed to other bonds, which is part of its change there.", "HSE06": -4.94, "HISS": -6.07, "r²SCAN": -3.41}, {"member": "0.1 Å into the amorphous In₃GaZn₂O₈ from interface 2, amorphous In₃GaZn₂O₈ over amorphous HfO₂ (started beside O62)", "note": "In HSE06 these atoms have left their sites in the clean stack, by up to 1.6 Å: in charge +3, In38. The energies and levels of such a charge include that rearrangement. In HSE06's charge +3, +2 and +1 the stack has rebonded well beyond the defect, and an atom over 5 Å away has moved by over 1 Å. Its energy and levels include that rearrangement. A cell of twice the area moves HSE06's energy of charge +3 by +0.39 eV and +1 by +0.18 eV, so the values aren't converged to better than that. In HSE06's charge +2 the atoms that have moved or rebonded reach nearly or right across the cell, so that form may need its own periodic images. A cell of twice the area gave no check of it.", "HSE06": -3.23, "HISS": -4.24, "r²SCAN": -1.78}], "agreement": {"margin": 0.05, "all methods": {"on_each_member's_sign": {"agree": 2, "disagree": 0}, "on_each_pair's_order": {"agree": 1, "disagree": 0}}, "HISS against HSE06": {"on_each_member's_sign": {"agree": 2, "disagree": 0}, "on_each_pair's_order": {"agree": 1, "disagree": 0}, "mean_difference": -1.07, "mean_absolute_difference_as_percent_of_the_mean_size": 26.2, "mean_absolute_difference_in_changes_between_members_as_percent_of_their_mean_size": 7.0}, "r²SCAN against HSE06": {"on_each_member's_sign": {"agree": 2, "disagree": 0}, "on_each_pair's_order": {"agree": 1, "disagree": 0}, "mean_difference": 1.49, "mean_absolute_difference_as_percent_of_the_mean_size": 36.5, "mean_absolute_difference_in_changes_between_members_as_percent_of_their_mean_size": 4.7}}}, {"quantity": "the level +3/+1, in eV over the valence edge of amorphous In₃GaZn₂O₈", "methods_and_checks": ["Plane-wave PAW DFT, with waves that fade out about a cutoff of 510 eV and end at 561, the one k-point (¼, ¼, ¼) and 0.01 eV of Gaussian smearing. The meta-GGA r²SCAN and the screened hybrid HSE06 each relaxed all the atoms, at a fixed lattice. Each cell is a periodic stack of 200 to 350 atoms or so, and a charge's images are corrected for in a model of layered dielectrics. Each charge has the lowest form that a search found near that site with the charge kept at the defect. Where a level lies outside the stack's gap, one of its charges is only metastable, and may lie several eV over a form that gives its carrier to the bands. A layer's band edges are calculated apart, in the same functional on a k-mesh, and lined up by the potential at its inner atoms. They are the bulk material's, and lack a thin layer's confinement, though a monolayer's are those of the lone sheet. A crystal's have r²SCAN's shift from spin–orbit coupling, which nothing else has, and a glass's lie in the tails of its bands. Against 10 measured levels of dangling bonds at Si and SiC under SiO₂, HSE06 was 0.58 eV off on average (28% of the gap). That failed our check, as it did no better between like cases than predicting no change. On Si its +1/0 levels were on average 0.31 eV too low (28%), and its 0/−1 levels 0.13 eV too high (12%). On SiC those of a C adatom over a second-layer C, which may not be the measured centre, were 2.01 eV too high (62%). Against 46 measured levels of main-group defects in bulk crystals, placed in the middle of such stacks' channels, HSE06 gave a value for 43, and was 0.13 eV off on average (7% of the gap). That missed our marks, but beat predicting no change between like cases. Against 24 measured levels of transition metals placed likewise, HSE06 was 0.18 eV off on average (13% of the gap). That passed our check. Against 9 measured levels in insulators, which are less surely assigned, HSE06 gave a value for 7, and was 0.54 eV off on average (8% of the insulator's calculated gap), mostly too low. That missed our marks, but beat predicting no change between like cases. Against 36 measured valence offsets at insulators, HSE06 was 0.73 eV off on average (36% of their size), mostly too low. That missed our marks, but beat predicting no change between like cases. HSE06's isotropic hyperfine couplings were a median of 22% from 9 measured ones. That missed our marks, but beat predicting no change between like cases."], "members": [{"member": "in charge +3, 4.5 Å into the amorphous HfO₂ from interface 1, amorphous In₃GaZn₂O₈ under amorphous HfO₂; in charge +1, 3.5 Å into the amorphous HfO₂ from interface 1, amorphous In₃GaZn₂O₈ under amorphous HfO₂ (started beside O254)", "note": "Its own record counts from the other face of amorphous In₃GaZn₂O₈, whose edge differs by +0.57 eV in HSE06. In a cell of twice the area, charge +3, +2 and +1 relaxed to other bonds, which is part of its change there.", "HSE06": 3.41, "HISS": 4.03, "TASK": 2.78, "r²SCAN": 2.49}, {"member": "in charge +3, 0.5 Å into the amorphous In₃GaZn₂O₈ from interface 2, amorphous In₃GaZn₂O₈ over amorphous HfO₂; in charge +1, 0.0 Å into the amorphous In₃GaZn₂O₈ from interface 2, amorphous In₃GaZn₂O₈ over amorphous HfO₂ (started beside O62)", "note": "In HSE06 these atoms have left their sites in the clean stack, by up to 1.6 Å: in charge +3, In38. The energies and levels of such a charge include that rearrangement. In HSE06's charge +3, +2 and +1 the stack has rebonded well beyond the defect, and an atom over 5 Å away has moved by over 1 Å. Its energy and levels include that rearrangement. A cell of twice the area moves HSE06's energy of charge +3 by +0.39 eV and +1 by +0.18 eV, so the values aren't converged to better than that. In HSE06's charge +2 the atoms that have moved or rebonded reach nearly or right across the cell, so that form may need its own periodic images. A cell of twice the area gave no check of it.", "HSE06": 3.12, "HISS": 3.68, "TASK": 2.55, "r²SCAN": 2.31}], "agreement": {"margin": 0.05, "HISS against HSE06": {"on_each_member's_sign": {"agree": 2, "disagree": 0}, "on_each_pair's_order": {"agree": 1, "disagree": 0}, "mean_difference": 0.59, "mean_absolute_difference_as_percent_of_the_mean_size": 18.1, "mean_absolute_difference_in_changes_between_members_as_percent_of_their_mean_size": 20.7}, "TASK against HSE06": {"on_each_member's_sign": {"agree": 2, "disagree": 0}, "on_each_pair's_order": {"agree": 1, "disagree": 0}, "mean_difference": -0.6, "mean_absolute_difference_as_percent_of_the_mean_size": 18.4, "mean_absolute_difference_in_changes_between_members_as_percent_of_their_mean_size": 20.7}, "r²SCAN against HSE06": {"on_each_member's_sign": {"agree": 2, "disagree": 0}, "on_each_pair's_order": {"agree": 1, "disagree": 0}, "mean_difference": -0.865, "mean_absolute_difference_as_percent_of_the_mean_size": 26.5, "mean_absolute_difference_in_changes_between_members_as_percent_of_their_mean_size": 37.9}}}, {"quantity": "the level +3/+2, in eV over the valence edge of amorphous In₃GaZn₂O₈", "methods_and_checks": ["Plane-wave PAW DFT, with waves that fade out about a cutoff of 510 eV and end at 561, the one k-point (¼, ¼, ¼) and 0.01 eV of Gaussian smearing. The meta-GGA r²SCAN and the screened hybrid HSE06 each relaxed all the atoms, at a fixed lattice. Each cell is a periodic stack of 200 to 350 atoms or so, and a charge's images are corrected for in a model of layered dielectrics. Each charge has the lowest form that a search found near that site with the charge kept at the defect. Where a level lies outside the stack's gap, one of its charges is only metastable, and may lie several eV over a form that gives its carrier to the bands. A layer's band edges are calculated apart, in the same functional on a k-mesh, and lined up by the potential at its inner atoms. They are the bulk material's, and lack a thin layer's confinement, though a monolayer's are those of the lone sheet. A crystal's have r²SCAN's shift from spin–orbit coupling, which nothing else has, and a glass's lie in the tails of its bands. Against 10 measured levels of dangling bonds at Si and SiC under SiO₂, HSE06 was 0.58 eV off on average (28% of the gap). That failed our check, as it did no better between like cases than predicting no change. On Si its +1/0 levels were on average 0.31 eV too low (28%), and its 0/−1 levels 0.13 eV too high (12%). On SiC those of a C adatom over a second-layer C, which may not be the measured centre, were 2.01 eV too high (62%). Against 46 measured levels of main-group defects in bulk crystals, placed in the middle of such stacks' channels, HSE06 gave a value for 43, and was 0.13 eV off on average (7% of the gap). That missed our marks, but beat predicting no change between like cases. Against 24 measured levels of transition metals placed likewise, HSE06 was 0.18 eV off on average (13% of the gap). That passed our check. Against 9 measured levels in insulators, which are less surely assigned, HSE06 gave a value for 7, and was 0.54 eV off on average (8% of the insulator's calculated gap), mostly too low. That missed our marks, but beat predicting no change between like cases. Against 36 measured valence offsets at insulators, HSE06 was 0.73 eV off on average (36% of their size), mostly too low. That missed our marks, but beat predicting no change between like cases. HSE06's isotropic hyperfine couplings were a median of 22% from 9 measured ones. That missed our marks, but beat predicting no change between like cases."], "members": [{"member": "in charge +3, 4.5 Å into the amorphous HfO₂ from interface 1, amorphous In₃GaZn₂O₈ under amorphous HfO₂; in charge +2, 3.8 Å into the amorphous HfO₂ from interface 1, amorphous In₃GaZn₂O₈ under amorphous HfO₂ (started beside O254)", "note": "In HSE06 these two charges are never the lowest together. Its own record counts from the other face of amorphous In₃GaZn₂O₈, whose edge differs by +0.57 eV in HSE06. In a cell of twice the area, charge +3, +2 and +1 relaxed to other bonds, which is part of its change there.", "HSE06": 3.97, "HISS": 4.62, "TASK": 3.27, "r²SCAN": 2.99}, {"member": "in charge +3, 0.5 Å into the amorphous In₃GaZn₂O₈ from interface 2, amorphous In₃GaZn₂O₈ over amorphous HfO₂; in charge +2, 0.1 Å into the amorphous In₃GaZn₂O₈ from interface 2, amorphous In₃GaZn₂O₈ over amorphous HfO₂ (started beside O62)", "note": "In HSE06 these two charges are never the lowest together. In HSE06 these atoms have left their sites in the clean stack, by up to 1.6 Å: in charge +3, In38. The energies and levels of such a charge include that rearrangement. In HSE06's charge +3, +2 and +1 the stack has rebonded well beyond the defect, and an atom over 5 Å away has moved by over 1 Å. Its energy and levels include that rearrangement. A cell of twice the area moves HSE06's energy of charge +3 by +0.39 eV and +1 by +0.18 eV, so the values aren't converged to better than that. In HSE06's charge +2 the atoms that have moved or rebonded reach nearly or right across the cell, so that form may need its own periodic images. A cell of twice the area gave no check of it.", "HSE06": 4.08, "HISS": 4.62, "TASK": 3.47, "r²SCAN": 3.21}], "agreement": {"margin": 0.05, "HISS against HSE06": {"on_each_member's_sign": {"agree": 2, "disagree": 0}, "on_each_pair's_order": {"agree": 0, "disagree": 0, "too_close_to_tell": 1}, "mean_difference": 0.595, "mean_absolute_difference_as_percent_of_the_mean_size": 14.8, "mean_absolute_difference_in_changes_between_members_as_percent_of_their_mean_size": 100.0}, "TASK against HSE06": {"on_each_member's_sign": {"agree": 2, "disagree": 0}, "on_each_pair's_order": {"agree": 1, "disagree": 0}, "mean_difference": -0.655, "mean_absolute_difference_as_percent_of_the_mean_size": 16.3, "mean_absolute_difference_in_changes_between_members_as_percent_of_their_mean_size": 81.8}, "r²SCAN against HSE06": {"on_each_member's_sign": {"agree": 2, "disagree": 0}, "on_each_pair's_order": {"agree": 1, "disagree": 0}, "mean_difference": -0.925, "mean_absolute_difference_as_percent_of_the_mean_size": 23.0, "mean_absolute_difference_in_changes_between_members_as_percent_of_their_mean_size": 100.0}}}, {"quantity": "the formation energy of charge +3, in eV, with atoms exchanged with their elements and the Fermi level at the valence edge of amorphous In₃GaZn₂O₈", "methods_and_checks": ["Plane-wave PAW DFT, with waves that fade out about a cutoff of 510 eV and end at 561, the one k-point (¼, ¼, ¼) and 0.01 eV of Gaussian smearing. The meta-GGA r²SCAN and the screened hybrid HSE06 each relaxed all the atoms, at a fixed lattice. Each cell is a periodic stack of 200 to 350 atoms or so, and a charge's images are corrected for in a model of layered dielectrics. Each charge has the lowest form that a search found near that site with the charge kept at the defect. Where a level lies outside the stack's gap, one of its charges is only metastable, and may lie several eV over a form that gives its carrier to the bands. A layer's band edges are calculated apart, in the same functional on a k-mesh, and lined up by the potential at its inner atoms. They are the bulk material's, and lack a thin layer's confinement, though a monolayer's are those of the lone sheet. A crystal's have r²SCAN's shift from spin–orbit coupling, which nothing else has, and a glass's lie in the tails of its bands. Against 10 measured levels of dangling bonds at Si and SiC under SiO₂, HSE06 was 0.58 eV off on average (28% of the gap). That failed our check, as it did no better between like cases than predicting no change. On Si its +1/0 levels were on average 0.31 eV too low (28%), and its 0/−1 levels 0.13 eV too high (12%). On SiC those of a C adatom over a second-layer C, which may not be the measured centre, were 2.01 eV too high (62%). Against 46 measured levels of main-group defects in bulk crystals, placed in the middle of such stacks' channels, HSE06 gave a value for 43, and was 0.13 eV off on average (7% of the gap). That missed our marks, but beat predicting no change between like cases. Against 24 measured levels of transition metals placed likewise, HSE06 was 0.18 eV off on average (13% of the gap). That passed our check. Against 9 measured levels in insulators, which are less surely assigned, HSE06 gave a value for 7, and was 0.54 eV off on average (8% of the insulator's calculated gap), mostly too low. That missed our marks, but beat predicting no change between like cases. Against 36 measured valence offsets at insulators, HSE06 was 0.73 eV off on average (36% of their size), mostly too low. That missed our marks, but beat predicting no change between like cases. HSE06's isotropic hyperfine couplings were a median of 22% from 9 measured ones. That missed our marks, but beat predicting no change between like cases."], "members": [{"member": "4.5 Å into the amorphous HfO₂ from interface 1, amorphous In₃GaZn₂O₈ under amorphous HfO₂ (started beside O254)", "note": "Its own record counts from the other face of amorphous In₃GaZn₂O₈, whose edge differs by +0.57 eV in HSE06. In a cell of twice the area, charge +3, +2 and +1 relaxed to other bonds, which is part of its change there.", "HSE06": -8.91, "HISS": -10.69, "r²SCAN": -6.4}, {"member": "0.1 Å into the amorphous HfO₂ from interface 2, amorphous In₃GaZn₂O₈ over amorphous HfO₂ (started beside O186)", "note": "In HSE06 these atoms have left their sites in the clean stack, by up to 1.7 Å: in charge +3, Zn53. The energies and levels of such a charge include that rearrangement. In HSE06's charge +3 the stack has rebonded well beyond the defect, and an atom over 5 Å away has moved by over 1 Å. Its energy and levels include that rearrangement. In HSE06's charge +3 the atoms that have moved or rebonded reach nearly or right across the cell, so that form may need its own periodic images. ", "HSE06": -8.27, "HISS": -10.02, "r²SCAN": -5.78}, {"member": "0.5 Å into the amorphous In₃GaZn₂O₈ from interface 2, amorphous In₃GaZn₂O₈ over amorphous HfO₂ (started beside O62)", "note": "In HSE06 these atoms have left their sites in the clean stack, by up to 1.6 Å: in charge +3, In38. The energies and levels of such a charge include that rearrangement. In HSE06's charge +3, +2 and +1 the stack has rebonded well beyond the defect, and an atom over 5 Å away has moved by over 1 Å. Its energy and levels include that rearrangement. A cell of twice the area moves HSE06's energy of charge +3 by +0.39 eV and +1 by +0.18 eV, so the values aren't converged to better than that. In HSE06's charge +2 the atoms that have moved or rebonded reach nearly or right across the cell, so that form may need its own periodic images. A cell of twice the area gave no check of it.", "HSE06": -7.3, "HISS": -8.87, "r²SCAN": -4.99}, {"member": "0.6 Å into the amorphous In₃GaZn₂O₈ from interface 2, amorphous In₃GaZn₂O₈ over amorphous HfO₂ (started beside O108)", "note": "In HSE06 these atoms have left their sites in the clean stack, by up to 1.6 Å: in charge +3, Zn46. The energies and levels of such a charge include that rearrangement. In HSE06's charge +3 the stack has rebonded well beyond the defect, and an atom over 5 Å away has moved by over 1 Å. Its energy and levels include that rearrangement. In HSE06's charge +3 the atoms that have moved or rebonded reach nearly or right across the cell, so that form may need its own periodic images. ", "HSE06": -8.03, "HISS": -9.79, "r²SCAN": -5.47}, {"member": "2.6 Å into the amorphous In₃GaZn₂O₈ from interface 2, amorphous In₃GaZn₂O₈ over amorphous HfO₂ (started beside O134)", "note": "In HSE06's charge +3 the stack has rebonded well beyond the defect, and an atom over 5 Å away has moved by over 1 Å. Its energy and levels include that rearrangement.", "HSE06": -7.57, "HISS": -9.32, "r²SCAN": -5.15}, {"member": "7.0 Å into the amorphous In₃GaZn₂O₈ from interface 2, amorphous In₃GaZn₂O₈ over amorphous HfO₂ (started beside O253)", "HSE06": -7.36, "HISS": -9.01, "r²SCAN": -4.87}], "agreement": {"margin": 0.05, "all methods": {"on_each_member's_sign": {"agree": 6, "disagree": 0}, "on_each_pair's_order": {"agree": 14, "disagree": 1}}, "HISS against HSE06": {"on_each_member's_sign": {"agree": 6, "disagree": 0}, "on_each_pair's_order": {"agree": 15, "disagree": 0}, "mean_difference": -1.71, "mean_absolute_difference_as_percent_of_the_mean_size": 21.6, "mean_absolute_difference_in_changes_between_members_as_percent_of_their_mean_size": 12.3}, "r²SCAN against HSE06": {"on_each_member's_sign": {"agree": 6, "disagree": 0}, "on_each_pair's_order": {"agree": 14, "disagree": 1}, "mean_difference": 2.46, "mean_absolute_difference_as_percent_of_the_mean_size": 31.2, "mean_absolute_difference_in_changes_between_members_as_percent_of_their_mean_size": 13.5}}}]}